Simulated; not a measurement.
{"material": "P-3m1 La₂O₃(0001) on P6₃/mmc Ti(0001)", "what": "A dielectric film's permittivity, and the inverse capacitance of its ideal interface, calculated in r²SCAN+rVV10", "check_against_measurements": "The interface capacitance from this method failed its check against measurements, so it is only an ideal, abrupt interface's and shouldn't be taken for a real device's. On six measured capacitors it did worse than guessing, being about 60 m²/F too low for two of amorphous Al₂O₃, for which sapphire stood in, and from 7 too low to 9 too high for the others. The permittivities were far better than guessing, but also missed the bars that were set beforehand: the static one through a few crystals with soft modes, and the electronic one narrowly.", "cell": {"method": "Both lattices are from r²SCAN+rVV10 in VASP, and the electrode is strained to fit the film. This is the pair's smallest fit, whose faces needn't be those that would grow. The learned potential PET-MAD, with D3's dispersion, relaxed 32 placings and chose the endings and how the two lie. r²SCAN+rVV10 in our DFT code then relaxed the stack to 0.01 eV/Å, within any symmetry that it nearly had, and with the electrode's last 3 Å held where that potential left it. The DFT runs have no spin. It wasn't searched for unstable modes, and nothing tests whether the two would react.", "film": {"bulk_lattice_lengths_A": [3.924, 3.924, 6.077], "atoms": 80, "thickness_between_outer_atoms_A": 23.3, "plane_at_the_interface_before_relaxing": "4 O"}, "electrode": {"bulk_lattice_lengths_A": [2.93, 2.93, 4.638], "atoms": 35, "thickness_between_outer_atoms_A": 9.3, "plane_at_the_interface_before_relaxing": "7 Ti", "strain_in_the_plane": "+1.2% and +1.2%"}, "shortest_distance_across": "2.02 Å, from the electrode's Ti to the film's O"}, "definitions": "The permittivity is along the film's normal. For a film of thickness t, 1/C per area is t/(ε ε₀) plus this one interface's inverse capacitance, and a capacitor's other interface adds its own. t counts from where the film would begin if all its atoms had the density of its middle, and each Å by which that plane is moved into the film adds 11.29/ε m²/F. A negative value only means that the film acts thinner than t. The added oxide thickness is the same quantity in Å of SiO₂. The electrode's imperfect screening is included. A small part of that, the Fermi level's rise within its bands, was worked out from its levels outside the program. Here t counts from 0.98 Å above the electrode's highest atom. Our DFT code's own output counts t from the input's dielectric_boundary, midway between the two sides, and lacks that small part, so it prints another value.", "with_relaxed_ions": {"method": "r²SCAN+rVV10, on 4×4 k-points with 0.15 eV of Gaussian smearing. A charged sheet over the film draws in 3×10¹² electrons per cm², and the values come from a straight line through the potential's change in the film. The ions relax in its field, at 0 K, with the film free along its normal and in shear but clamped in its plane. Constant forces cancel those that the first relaxation left.", "program": "Our DFT code (PAW, 500 eV)", "known_error": "The permittivity was a median of 4% from measurements at room temperature, on 39 crystals, but four of the five measured above 30 came out 18 to 110% too high. The inverse capacitance failed its check, and in trials on about 40 stacks a thicker film, a tighter relaxation or an electrode's finer k-mesh moved it by up to 0.8 m²/F, but for one that then fell into another structure.", "warnings": ["Some of these results are doubtful; see the notes after them."], "errors_from_the_lines_bend_and_any_leak_alone": {"permittivity": 0.2, "inverse_capacitance_m2_per_F": 0.05}, "static_permittivity": 25.2, "inverse_interface_capacitance_m2_per_F": -1.5, "added_oxide_thickness_A": -0.5, "notes_on_the_results": {"warnings": ["Relaxing the ions changes the inverse capacitance by 8 m²/F. So large a step can come from a soft shift of the whole film, which depends on this cell's own bonding."]}}, "with_frozen_ions": {"method": "r²SCAN+rVV10, on 4×4 k-points with 0.15 eV of Gaussian smearing. A charged sheet over the film draws in 3×10¹² electrons per cm², and the values come from a straight line through the potential's change in the film. The ions are frozen.", "program": "Our DFT code (PAW, 500 eV)", "known_error": "The permittivity was 5% too high on average, against 36 measured crystals. This inverse capacitance wasn't compared with measurements. A k-mesh twice as fine moved it by up to 0.3 m²/F on ten electrodes. VASP repeated it within 0.5 on five of the six stacks that had a value in both codes.", "warnings": ["Some of these results are doubtful; see the notes after them."], "why_null": "The film is too thin or uneven for one permittivity, which varies by 4% in its middle. The inverse capacitance's own estimated error is 1.3 m²/F.", "errors_from_the_lines_bend_and_any_leak_alone": {"permittivity": 0.2, "inverse_capacitance_m2_per_F": 1.0}, "electronic_permittivity": null, "inverse_interface_capacitance_m2_per_F": null, "added_oxide_thickness_A": null, "notes_on_the_results": {"warnings": ["The gate stack's results may be far off because 0.2% of the carriers leaked into the film. Try fewer carriers or a smaller smearing width. If the film atoms closest to the channel are conducting, move dielectric_boundary past them.", "The gate stack's results may be inaccurate because the permittivity varies by 4.3% near the middle of the film. Use a thicker film of one material."]}}, "bulk_crystal": {"method": "The dielectric response of the film's bulk crystal in r²SCAN+rVV10, along the film's normal, at 0 K and in a fixed cell", "program": "our DFT code", "known_error": "Against measurements, the electronic value was 5% too high on average (41 crystals). The static one was a median of 5% off (43), but up to 60% too high where a mode is soft, and over three times too high in rutile.", "pressure_at_this_lattice_GPa": 0.3, "static_permittivity": 24.9, "electronic_permittivity": 4.42}, "structure": {"about": "As relaxed above. The first 80 atoms are the film's.", "cell_in_the_plane_A": [[7.848, 0.0], [-3.924, 6.797]], "symbols": "O La O La O O La O La O O La O La O O La O La O O La O La O O La O La O O La O La O O La O La O O La O La O O La O La O O La O La O O La O La O O La O La O O La O La O O La O La O O La O La O Ti Ti Ti Ti Ti Ti Ti Ti Ti Ti Ti Ti Ti Ti Ti Ti Ti Ti Ti Ti Ti Ti Ti Ti Ti Ti Ti Ti Ti Ti Ti Ti Ti Ti Ti", "positions_A": "0.00 2.27 39.64; 1.96 1.14 39.03; 0.00 0.00 37.53; 0.00 2.27 36.05; 1.96 1.14 35.39; 0.00 2.27 33.60; 1.96 1.14 32.94; 0.00 0.00 31.45; 0.00 2.27 29.96; 1.96 1.14 29.30; 0.00 2.27 27.52; 1.96 1.14 26.87; 0.00 0.00 25.37; 0.01 2.27 23.88; 1.96 1.14 23.21; 0.02 2.27 21.45; 1.96 1.14 20.74; 7.77 0.04 19.21; 0.02 2.32 17.82; 1.96 1.14 17.28; -1.96 5.67 39.64; 0.00 4.53 39.03; -1.96 3.40 37.53; -1.96 5.67 36.05; 0.00 4.53 35.39; -1.96 5.67 33.60; 0.00 4.53 32.94; -1.96 3.40 31.45; -1.96 5.67 29.96; 0.00 4.53 29.30; -1.96 5.67 27.52; 0.00 4.53 26.86; -1.96 3.40 25.38; -1.96 5.68 23.88; 0.00 4.54 23.22; -1.97 5.68 21.45; -0.01 4.54 20.78; 5.89 3.40 19.23; -2.02 5.66 17.82; 0.69 4.40 16.30; 3.93 2.27 39.64; 5.89 1.14 39.03; 3.93 0.00 37.53; 3.93 2.27 36.05; 5.89 1.14 35.39; 3.93 2.27 33.60; 5.89 1.14 32.94; 3.93 0.00 31.45; 3.93 2.27 29.96; 5.89 1.14 29.30; 3.93 2.27 27.52; 5.89 1.14 26.86; 3.93 0.01 25.37; 3.92 2.26 23.88; 5.89 1.14 23.22; 3.92 2.25 21.45; 5.90 1.15 20.78; 0.02 6.71 19.21; 3.96 2.22 17.82; 5.43 0.60 16.30; 1.96 5.67 39.64; 3.93 4.53 39.03; 1.96 3.40 37.53; 1.96 5.67 36.05; 3.93 4.53 35.39; 1.96 5.67 33.60; 3.93 4.53 32.94; 1.96 3.40 31.45; 1.96 5.67 29.96; 3.93 4.53 29.30; 1.96 5.67 27.52; 3.93 4.53 26.86; 1.96 3.40 25.37; 1.96 5.67 23.87; 3.93 4.53 23.22; 1.96 5.67 21.42; 3.93 4.52 20.78; 2.04 3.46 19.21; 1.96 5.67 17.92; 3.70 5.20 16.30; 0.28 5.99 6.00; 1.96 5.67 8.15; 0.31 5.99 10.51; 1.96 5.67 12.91; 0.24 6.02 15.09; -2.52 5.02 6.00; -0.84 4.70 8.15; -2.51 5.04 10.49; -0.80 4.71 12.76; -2.60 5.00 14.90; -0.28 3.08 6.00; 1.40 2.75 8.15; -0.27 3.06 10.49; 1.48 2.74 12.80; -0.25 3.15 14.90; 2.53 4.05 6.00; 4.21 3.73 8.15; 2.51 4.07 10.51; 4.18 3.75 12.76; 2.52 4.00 15.09; 4.77 2.11 6.00; 6.45 1.78 8.15; 4.75 2.11 10.49; 6.44 1.75 12.76; 4.82 2.05 14.90; 7.01 0.17 6.00; -3.08 6.64 8.15; 7.00 0.14 10.51; -3.10 6.71 12.80; 7.06 0.19 15.09; 1.96 1.14 6.00; 3.65 0.81 8.15; 1.96 1.14 10.51; 3.60 0.76 12.80; 1.96 1.14 15.26"}, "run_times": ["structure search with the learned potential PET-MAD and D3 (115 atoms): 244 s on 16 vCPUs (AMD EPYC).", "r²SCAN+rVV10 relaxation of the stack in our DFT code (115 atoms): 400 s on 16 vCPUs (AMD EPYC).", "r²SCAN+rVV10 gating of the stack with frozen ions in our DFT code (115 atoms): 457 s on 16 vCPUs (AMD EPYC).", "r²SCAN+rVV10 gating of the stack with relaxed ions in our DFT code (115 atoms): 1,165 s on 32 vCPUs (AMD EPYC).", "r²SCAN+rVV10 dielectric response of the bulk crystal in our DFT code (5 atoms): 27 s on 16 vCPUs (AMD EPYC)."]}